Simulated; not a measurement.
{"formula": "GdCrRuO6", "space_group": "Cc", "property": "magnetic ground state among collinear orders", "method": {"name": "r²SCAN+U (U = 1 eV on Cr)", "program": "dft", "known_error": "On oxides and halides with a U in our tests, it told rightly whether a magnet has a net moment or is an antiferromagnet in 158 of 184, missed measured ordered moments by 0.3 μB on average, and gave an order to 10 of 11 that really have none. Its competing phases and elements may have used any of our builds. Put on one zero, their energies agreed within 0.13 meV per atom in nine of ten, but about one magnetic run in fifty ended in another state."}, "notes": ["The moments are spins alone, and a site's is that within a sphere whose radius is about 0.4 of its atom's shortest bond. That holds only a third to three quarters of a 4d or 5d ion's spin.", "A label such as O4 counts that element's sites, in the structure's order.", "With a U, an order of the d orbitals can distort a crystal far more than it really does."], "caution": "Some of these results are doubtful; see the notes after them.", "structure": {"cell": {"a": 5.027, "b": 8.812, "c": 9.873, "beta": 90.54}, "sites": [["Gd", "4a", 0, 0.0015, 0], ["Cr", "4a", 0.002, 0.3365, 0.7506], ["Ru", "4a", 0.494, 0.1656, 0.752], ["O", "4a", 0.1259, 0.4932, 0.6457], ["O", "4a", 0.1752, 0.1813, 0.6424], ["O", "4a", 0.1757, 0.1799, 0.1484], ["O", "4a", 0.3021, 0.3169, 0.8603], ["O", "4a", 0.3173, 0.3166, 0.3565], ["O", "4a", 0.3604, 0.001, 0.862]], "relaxed_in": "r²SCAN+U (U = 1 eV on Cr)", "starting_structure": "a calculated one from the Open Quantum Materials Database"}, "values": {"magnetic_order": "antiferromagnetic", "kind_of_order_is_decided_in_this_method": true, "net_moment_μB_per_formula_unit": 0.0, "site_moments_μB": {"Gd": [6.85, -6.85], "Cr": [1.7, -1.7], "Ru": [1.48, -1.48], "O4": [0.11, -0.11], "O3": [0.17, -0.17], "O5": [0.18, -0.18], "O2": [0.12, -0.12], "O6": [0.14, -0.14], "O1": [0.04, -0.04]}, "list_of_orders_from_another_structure_or_filling": [{"order": "the ground state's order (spins opposed in 2/3 of the Cr–Ru pairs at 2.93 Å, all at 4.91 Å and half of the Cr–Gd pairs at 3.82 Å)", "energy_meV_per_magnetic_atom": -36}, {"order": "spins opposed in 2/3 of the Cr–Ru pairs at 2.93 Å, none at 4.91 Å and 1/3 of the Cr–Gd pairs at 3.82 Å", "energy_meV_per_magnetic_atom": -36}, {"order": "spins opposed in 2/3 of the Cr–Ru pairs at 2.93 Å, none at 4.91 Å and 2/3 of the Cr–Gd pairs at 3.82 Å", "energy_meV_per_magnetic_atom": -30}, {"order": "Cr opposed to Gd and Ru (spins opposed in all of the Cr–Ru pairs at 2.93 Å, all at 4.91 Å and all of the Cr–Gd pairs at 3.82 Å)", "energy_meV_per_magnetic_atom": -6.6}, {"order": "Gd and Cr opposed to Ru (spins opposed in all of the Cr–Ru pairs at 2.93 Å, all at 4.91 Å and none of the Cr–Gd pairs at 3.82 Å)", "energy_meV_per_magnetic_atom": -0.2}, {"order": "parallel spins (2.0 μB on Cr)", "energy_meV_per_magnetic_atom": 0}, {"order": "Cr and Ru opposed to Gd (spins opposed in none of the Cr–Ru pairs at 2.93 Å, none at 4.91 Å and all of the Cr–Gd pairs at 3.82 Å)", "energy_meV_per_magnetic_atom": 3.9}]}, "ground_state": {"method": "r²SCAN+U", "program": "dft", "energy_above_hull_meV_per_atom": 30}, "notes_on_the_results": {"notes": ["By their coarse meshes of k-points, the list's energies can be several meV off.", "The runs in the list of orders had another structure, spin state or filling of the orbitals than the ground state, so their energies don't measure the coupling of its spins.", "The crystal's relaxation began in space group P-31c with 18 atoms in the primitive cell, and didn't keep that symmetry.", "Cr and Ru spins are opposed in half of the Cr–Ru pairs at 2.90 Å and in all at 2.96 Å. Gd spins are opposed in all of the Gd–Gd pairs at 4.94 Å and in none at 5.03 Å. The spins form (101) layers 1.1 Å apart, two up and two down.", "This is the lowest state found from 27 collinear starts. The list's distances and energies, per Gd or Cr or Ru atom, are from rougher runs with fewer k-points, on the structure to which parallel spins first relaxed. With the two compared states relaxed and with the full k-points, this state lies 31 meV per Gd or Cr or Ru atom below parallel spins. The list leaves out further states, from −26 up. In the list, the states at −30, −0.2, 0 and +3.9 are metals.", "Parallel spins gain 41 meV per Gd or Cr or Ru atom by a distortion that changes the crystal's symmetry, to which an opposed order led, and the comparison allows for that.", "The electrons with a U may settle in several states, and this is the lowest that a search found in this cell. The orbitals with a U have less symmetry than the starting structure, and the atoms were free to follow.", "The crystal has moments on Ru, which has no U, and in our tests on such compounds the gap in r²SCAN+U was typically a third of HSE06's.", "The ground state leaves out spin–orbit coupling, which is strong on Ru, and can change or remove the moments, and with them the order and any gap."]}}